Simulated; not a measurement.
{"formula": "V4O3F9", "space_group": "P1", "property": "magnetic ground state among collinear orders", "method": {"name": "r²SCAN+U (U = 1 eV on V)", "program": "dft", "known_error": "On oxides and halides with a U in our tests, it told rightly whether a magnet has a net moment or is an antiferromagnet in 158 of 184, missed measured ordered moments by 0.3 μB on average, and gave an order to 10 of 11 that really have none. Its competing phases and elements may have used any of our builds. Put on one zero, their energies agreed within 0.13 meV per atom in nine of ten, but about one magnetic run in fifty ended in another state."}, "notes": ["The moments are spins alone, and a site's is that within a sphere whose radius is about 0.4 of its atom's shortest bond.", "A label such as V1 counts that element's sites, in the structure's order.", "In our tests on five chlorides and bromides, the gap in r²SCAN with a U was up to 1.5 eV too narrow. We have tested no fluoride, whose gap may be several eV too narrow."], "caution": "Some of these results are doubtful; see the notes after them.", "values": {"magnetic_order": "ferrimagnetic", "kind_of_order_is_decided_in_this_method": false, "net_moment_μB_per_formula_unit": 0.0, "site_moments_μB": {"V1": 0.88, "V2": -0.82, "V3": 0.84, "V4": -0.84, "V5": -0.84, "V6": 1.35, "V7": -1.38, "V8": 0.82, "O1": -0.18, "O2": -0.18, "O3": 0.17, "O4": -0.15, "O5": 0.16, "O6": 0.18}, "list_of_orders": [{"order": "spins opposed in none of the V3–V8 pairs at 3.50 Å, none of the V1–V4 pairs at 3.63 Å, all of the V5–V8 pairs at 3.72 Å and all at 3.74 Å", "energy_meV_per_magnetic_atom": -0.8}, {"order": "the ground state's order (spins opposed in none of the V3–V8 pairs at 3.50 Å, all of the V1–V4 pairs at 3.63 Å, all of the V5–V8 pairs at 3.72 Å and all at 3.74 Å)", "energy_meV_per_magnetic_atom": -0.8}, {"order": "parallel spins", "energy_meV_per_magnetic_atom": 0}]}, "structure": {"cell": {"a": 5.109, "b": 5.293, "c": 17.14, "alpha": 82.79, "beta": 81.73, "gamma": 61.14}, "sites": [["V", "1a", 0, 0, 0], ["V", "1a", 0.0561, 0.1192, 0.6211], ["V", "1a", 0.2289, 0.2248, 0.2441], ["V", "1a", 0.3612, 0.4039, 0.8715], ["V", "1a", 0.4816, 0.4847, 0.4975], ["V", "1a", 0.5768, 0.65, 0.1233], ["V", "1a", 0.7119, 0.7606, 0.747], ["V", "1a", 0.8253, 0.8822, 0.3633], ["O", "1a", 0.3188, 0.9503, 0.1896], ["O", "1a", 0.3208, 0.8168, 0.039], ["O", "1a", 0.5285, 0.5905, 0.831], ["O", "1a", 0.6031, 0.0396, 0.2919], ["O", "1a", 0.7999, 0.3067, 0.5389], ["O", "1a", 0.8962, 0.9283, 0.6647], ["F", "1a", 0.0465, 0.7022, 0.9357], ["F", "1a", 0.0552, 0.0909, 0.3365], ["F", "1a", 0.0875, 0.7046, 0.4514], ["F", "1a", 0.0919, 0.5303, 0.7881], ["F", "1a", 0.1262, 0.1836, 0.9113], ["F", "1a", 0.1331, 0.5588, 0.3071], ["F", "1a", 0.2609, 0.359, 0.5789], ["F", "1a", 0.3388, 0.9892, 0.7033], ["F", "1a", 0.3529, 0.8356, 0.5517], ["F", "1a", 0.3721, 0.4277, 0.1612], ["F", "1a", 0.5526, 0.1695, 0.4369], ["F", "1a", 0.5837, 0.2229, 0.9616], ["F", "1a", 0.6256, 0.0591, 0.8146], ["F", "1a", 0.6377, 0.6434, 0.4062], ["F", "1a", 0.7975, 0.4556, 0.6831], ["F", "1a", 0.7922, 0.8583, 0.0852], ["F", "1a", 0.8308, 0.467, 0.2128], ["F", "1a", 0.8658, 0.337, 0.0606]], "relaxed_in": "r²SCAN+U (U = 1 eV on V)", "starting_structure": "a calculated one from the Materials Project"}, "ground_state": {"method": "r²SCAN+U", "program": "dft", "energy_above_hull_meV_per_atom": 3}, "notes_on_the_results": {"notes": ["By their coarse meshes of k-points, the list's energies can be several meV off.", "The lowest orders that were compared lie within 1 meV per magnetic atom of each other, so in this method the crystal would order only below about 10 K, if at all, unless other pairs of spins couple more strongly.", "The magnetic order is undecided, since the lowest states are too close to rank with confidence. One of them has a net moment of 5.0 μB per formula unit, and the values are for another. Its opposed V moments are equal, as in an antiferromagnet, and it counts as ferrimagnetic only because no symmetry relates their sites. Spins are parallel out to 3.53 Å, and opposed in all of the V1–V4 pairs at 3.63 Å and in none of the V3–V8 pairs at 3.63 Å. The pairs that O or F bridges at over 140° are V–O–V at 3.46 to 3.53 Å (155 to 161°), all parallel; and V–F–V at 3.72 to 3.89 Å (145 to 156°), 31% opposed.", "This is the lowest state found from 52 collinear starts. The list's distances and energies, per V, are from rougher runs with fewer k-points, on the structure relaxed from parallel spins. With the full k-points, and relaxed only where that promised a gain, this state lies 0.8 meV per V below parallel spins. Relaxing this order promised next to no gain, so its structure is the one to which the parallel start relaxed. The list leaves out further states, from 0.0 up.", "The electrons with a U may settle in several states, and this is the lowest that a search found in this cell."]}}